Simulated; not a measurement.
{"formula": "Na2TlAgCl6", "space_group": "R3", "property": "effective masses", "method": {"name": "r²SCAN+rVV10 without spin–orbit coupling or phonons, as the bare bands' conductivity masses, averaged over each edge's carriers at 300 K", "program": "The DFT code and BoltzTraP2 26.3.1"}, "notes": ["A carrier's mass is the harmonic mean over directions.", "The distance to the next band is the least at one k-point, among the states within 0.1 eV of the edge.", "Spin–orbit coupling on its heavy atoms can change the masses markedly.", "Coordinates of k are in the reciprocal axes of the conventional cell.", "The remaining notes are on the crystal's structure and ground state.", "r²SCAN+rVV10 puts Cu's and Ag's filled d levels too high, so such a compound's gap is typically 1 to 2 eV too narrow, and can close."], "caution": "Some of these results are doubtful; see the notes after them.", "structure": {"cell": {"a": 6.831, "c": 18.25}, "sites": [["Na", "3a", 0, 0, 0], ["Na", "3a", 0, 0, 0.4936], ["Tl", "3a", 0, 0, 0.6922], ["Ag", "3a", 0, 0, 0.1994], ["Cl", "9b", 0.0372, 0.6791, 0.268], ["Cl", "9b", 0.0394, 0.3399, 0.7678]], "relaxed_in": "r²SCAN+rVV10", "starting_structure": "a calculated one from the Alexandria database"}, "values": {"electron_mass_mₑ": 0.64, "electron_masses_by_direction_mₑ": {"in the ab plane": 0.71, "along c": 0.54}, "electron_density_of_states_mass_mₑ": 0.62, "effective_density_of_conduction_states_at_300_K_per_cm3": 1.2e+19, "conduction_bottom_at": "near k = (0, 0, 0.04)", "distance_to_the_next_conduction_band_eV": 4.19, "hole_mass_mₑ": 2.2, "hole_masses_by_direction_mₑ": {"in the ab plane": 2.7, "along c": 1.6}, "hole_density_of_states_mass_mₑ": 6.6, "effective_density_of_valence_states_at_300_K_per_cm3": 4.3e+20, "valence_top_at": "near k = (0, 0, 0.04)", "distance_to_the_next_valence_band_eV": 0.0}, "ground_state": {"method": "r²SCAN+rVV10", "program": "dft", "energy_above_hull_meV_per_atom": 0, "magnetic_order": "none"}, "notes_on_the_results": {"notes": ["The gap of these bands, 1.15 eV, is well under HSE06's with spin–orbit coupling, 1.97, so their edges may be other states than the real ones, or have other shapes."], "on_the_method": {"known_error": "These bands' gap is far from HSE06's, which our tests don't cover, and a light band's mass can then be off by a factor of two or more."}}, "run_times": {"this_property": ["r²SCAN+rVV10 single point with band energies, 3 runs (10 atoms, 50 k-points): from 5 s (bands at 1 k-point) to 11 s (bands at 3 k-points) on 4 vCPUs (AMD EPYC), summing to 25 s.", "r²SCAN+rVV10 single point with band energies, 4 runs (10 atoms, 50 k-points): from 13 s (bands at 273 k-points) to 27 s (bands at 320 k-points) on 16 vCPUs, summing to 70 s.", "BoltzTraP2, band interpolation and Boltzmann transport (10 atoms, 3 bands, 557 irreducible k-points): 18 s on 4 vCPUs (AMD EPYC).", "Together these used 22 vCPU-minutes."]}}